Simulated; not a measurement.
{"film": "borosilicate glass with four B to 15 Si", "guest": "Cu", "charge": "+1", "method": "Plane-wave PAW DFT in our DFT code, at Γ, in fixed periodic cells with one added atom of the guest. Many starts were proposed by a learned potential, and r²SCAN found every structure here, with a cutoff of 330 eV, coarse grids and a held total spin. Energies are single points at those structures, with a free spin and the program's search for lower electronic states, in r²SCAN, r²SCAN+rVV10 and PBEsol at 570 eV, and in HSE06 and DD-PBE0 at 510 eV. (The cutoffs are smooth, and the program's warnings quote their upper ends, 10% higher.) Another method may prefer another site, spin or path than r²SCAN's. DD-PBE0 is PBE0 with 1/ε∞ of exact exchange, here 0.47. A full shell with a wide gap was tested for a magnetic state only in r²SCAN. There is no spin–orbit coupling, and no thermal or zero-point term. A cell's highest filled and lowest empty Kohn–Sham levels are given where they lie at the guest, shifted for its images, which can put them outside the gap.", "cells": "The film is modelled by 5 periodic cells, with no surface, which were chosen from 12 for a low energy and a wide gap. Each was built from chosen groups, with no dangling bond, by Wooten, Winer and Weaire's bond switching on our own rough springs, at a chosen 2.12 g/cm³, so its chemistry is assumed, and a deposited film has more defects. The learned potential PET-MAD-S 1.6 then relaxed each, with or without a brief anneal, and kept whichever of 40 or more local disturbances lowered it, and r²SCAN+rVV10 relaxed it to zero stress. This record uses 2 of them.", "check_against_measurements": "This film and charge haven't been checked. In the method's main check, which it missed, singly charged ions' barriers in SiO₂ and As₂Se₃ were about a quarter too low. Six looser comparisons were from 56% too low to 31% too high, and four disputed or doubtful measurements were missed by factors of 2 to 9.", "known_errors": "Cells' barriers scatter by a median 21% of their mean. A missed chain leaves a barrier too high, and a missed site too low. Searched twice as hard from another seed, 11 barriers under 2.8 eV moved by a mean of 7% (37% at worst). Higher ones are usually too high: 11 moved by a mean of 12% (39% at worst), mostly downwards. The RPA, at r²SCAN's structures, differed from 113 full shells' barriers by a mean of 4%, and VASP's r²SCAN from 14 barriers by 1%. In cells four times as large, 9 barriers at charge +1 moved by a mean of 1.4%, and 3 other saddles weren't found again. Real films have rarer and deeper traps, and other defects, than a few small cells do.", "film_alone": {"atoms_in_a_cell": {"Si": 30, "B": 8, "O": 72}, "density_g_per_cm3": 2.11, "r²SCAN_permittivity_at_Γ_as_a_median_of_three_cells": {"static": 3.62, "optical": 2.11}, "gap_at_Γ_eV": {"r²SCAN": 6.36, "r²SCAN+rVV10": 6.22, "PBEsol": 5.68, "HSE06": 7.48, "DD-PBE0": 10.54}}, "definitions": "A cell's barrier is the highest top on the lowest chain of hops found that takes the guest from its lowest site to a site at least 10 Å away, and counts from the lowest site. The search, in r²SCAN, pulled the guest from the low sites in many directions, ran elastic bands between some of them, converged the saddles that mattered, and relaxed to both sides of each. The other methods were run only at the first site and r²SCAN's one or two highest tops, so they can miss their own highest. It's that atom's own barrier, with no field and no other defect. The charge is the whole cell's, and the barrier has no correction for its images. The film's strain energy is that of its atoms as they stand, with the guest taken away, over the untouched film. Its lasting change compares the last site with the first, each emptied and relaxed. Two of the film's atoms count as bonded up to 0.33 Å over their covalent radii's sum, unless both are Si, Ge, B or P and they share two or more N, O or C neighbours. A bond is listed as broken or made only if their distance also changes by over 0.5 Å, and a metal's contacts with metals, Si or Ge aren't listed.", "this_charge's_mean_energy_over_the_stablest_at_mid-gap_eV": {"r²SCAN": 0.0, "HSE06": 0.0}, "mean_barrier_eV": {"r²SCAN": 0.72, "r²SCAN+rVV10": 0.69, "PBEsol": 0.7, "HSE06": 0.79, "DD-PBE0": 0.76}, "methods_spread_percent_of_r²SCAN's": 14, "methods_agree_on_the_cells'_order": true, "rates": {"about": "log₁₀ of the rate a second of such a move, from each method's mean barrier, with an assumed prefactor of 10¹³ a second, no field, and the film and the charge unchanged. An error of 0.2 eV is 1.5 powers of ten at 400 °C.", "100 °C": {"r²SCAN": 3.3, "r²SCAN+rVV10": 3.7, "PBEsol": 3.5, "HSE06": 2.3, "DD-PBE0": 2.7, "r²SCAN's_slowest_and_fastest_cells": [3.1, 3.3]}, "400 °C": {"r²SCAN": 7.6, "r²SCAN+rVV10": 7.8, "PBEsol": 7.8, "HSE06": 7.1, "DD-PBE0": 7.3, "r²SCAN's_slowest_and_fastest_cells": [7.5, 7.6]}}, "by_cell": {"cell 1": {"search": "202 pulls and 25 bands met 56 sites and 18 converged saddles, in 7,793 force calls, of which the last 3,802 gained little or nothing.", "barrier_eV": {"r²SCAN": 0.72, "r²SCAN+rVV10": 0.7, "PBEsol": 0.68, "HSE06": 0.71, "DD-PBE0": 0.7, "RPA on r²SCAN's orbitals, at Γ only, with a screening cutoff of 400 eV": 0.75}, "r²SCAN": {"lowest_site": {"film's_bonds_changed": "none", "neighbours_Å": "O 1.87, O 1.89", "guest's_Bader_charge_e": 0.74, "cell's_moment_μB": 0, "highest_filled_level": {"over_the_film's_valence_edge_eV": 0.65, "share_on_the_guest": 0.88}, "film's_strain_energy_eV": 0.59, "atoms_within_3.6_Å_of_the_guest_xyz": "O -0.75 1.57 -0.67; O 0.84 -1.51 0.76; O 1.37 0.57 2.21; B -1.98 2.01 -0.08; Si 1.70 -1.00 2.10; B 0.73 -2.87 0.33; Si -0.10 2.40 -2.00; O -2.09 1.96 1.26; O 1.47 2.08 -2.07; O -0.50 -3.29 -0.01; O 3.03 0.03 -1.62"}, "highest_top": {"distance_from_the_lowest_site_Å": 4.1, "film's_bonds_changed_since_then": "none", "neighbours_Å": "O 2.08, O 2.10, O 2.46", "guest's_Bader_charge_e": 0.76, "cell's_moment_μB": 0, "highest_filled_level": {"over_the_film's_valence_edge_eV": 1.0, "share_on_the_guest": 0.91}, "lowest_empty_level": {"over_the_film's_valence_edge_eV": 4.46, "share_on_the_guest": 0.39}, "film's_strain_energy_eV": 0.54, "atoms_within_3.6_Å_of_the_guest_xyz": "O -1.50 1.44 -0.12; O -0.51 -2.00 0.37; O 0.82 0.67 2.23; O 1.93 0.18 -1.80; Si -2.47 0.84 1.09; O 1.92 -2.05 -0.50; O 2.35 1.58 0.38; O -2.72 -0.70 0.68; Si 0.87 -2.91 0.38; Si -2.16 -2.19 0.42; Si 2.39 1.65 -1.23; O -1.69 1.04 2.49; Si 2.38 1.01 1.89; Si -1.69 2.40 -1.46; O -1.18 1.51 -2.71; Si 2.32 -1.40 -1.93; Si -0.27 1.62 3.01; O 1.29 2.72 -1.69"}, "hops": [{"top_eV": 0.72, "neighbours_at_the_top_Å": "O 2.08, O 2.10, O 2.46", "next_site_eV": 0.32, "neighbours_there_Å": "O 1.89, O 1.91", "guest_moves_Å": 6.8, "film's_largest_move_Å": 0.4, "lesser_sites_passed": 4}, {"top_eV": 0.71, "neighbours_at_the_top_Å": "O 1.97, O 1.99, O 2.40", "next_site_eV": 0.41, "neighbours_there_Å": "O 1.86, O 1.86", "guest_moves_Å": 3.0, "film's_largest_move_Å": 0.5, "lesser_sites_passed": 1}, {"top_eV": 0.57, "neighbours_at_the_top_Å": "O 1.90, O 2.08, O 2.13", "next_site_eV": 0.46, "neighbours_there_Å": "O 1.89, O 1.91", "guest_moves_Å": 1.2, "film's_largest_move_Å": 0.4}, {"top_eV": 0.54, "top_is": "the highest point of a pull or a band, as no saddle converged", "neighbours_at_the_top_Å": "O 1.99, O 1.99, O 2.35", "next_site_eV": 0.37, "neighbours_there_Å": "O 1.98, O 2.00, O 2.25", "guest_moves_Å": 1.2, "film's_largest_move_Å": 0.2}, {"top_eV": 0.59, "neighbours_at_the_top_Å": "O 2.10, O 2.17, O 2.25, O 2.30", "next_site_eV": 0.51, "neighbours_there_Å": "O 1.97, O 2.00, O 2.56", "guest_moves_Å": 1.3, "film's_largest_move_Å": 0.5}, {"top_eV": 0.62, "neighbours_at_the_top_Å": "O 1.96, O 2.17, O 2.33, O 2.50", "next_site_eV": 0.51, "neighbours_there_Å": "O 1.90, O 1.94", "guest_moves_Å": 1.0, "film's_largest_move_Å": 0.4}], "film's_bonds_changed_at_the_end": "none", "lasting_change_in_the_film_eV": 0.0}}, "cell 2": {"search": "176 pulls and 10 bands met 70 sites and 19 converged saddles, in 9,077 force calls, of which the last 3,985 gained little or nothing.", "barrier_eV": {"r²SCAN": 0.73, "r²SCAN+rVV10": 0.68, "PBEsol": 0.72, "HSE06": 0.86, "DD-PBE0": 0.82}, "r²SCAN": {"lowest_site": {"film's_bonds_changed": "none", "neighbours_Å": "O 1.90, O 1.92", "guest's_Bader_charge_e": 0.75, "cell's_moment_μB": 0, "highest_filled_level": {"over_the_film's_valence_edge_eV": 0.68, "share_on_the_guest": 0.89}, "lowest_empty_level": {"over_the_film's_valence_edge_eV": 4.78, "share_on_the_guest": 0.37}, "film's_strain_energy_eV": 0.64, "atoms_within_3.6_Å_of_the_guest_xyz": "O -0.47 0.12 1.84; O 0.59 -0.14 -1.82; O 2.46 -0.93 -0.30; B 0.63 0.53 2.68; Si 2.19 -0.70 -1.89; Si -1.61 -0.89 2.54; O 1.67 -0.30 2.70; Si -0.21 0.17 -3.27; O -2.94 -0.71 1.68; O -1.77 0.00 -2.98"}, "highest_top": {"distance_from_the_lowest_site_Å": 6.0, "film's_bonds_changed_since_then": "none", "neighbours_Å": "O 2.02, O 2.03, O 2.17, O 2.43", "guest's_Bader_charge_e": 0.74, "cell's_moment_μB": 0, "highest_filled_level": {"over_the_film's_valence_edge_eV": 1.16, "share_on_the_guest": 0.86}, "film's_strain_energy_eV": 0.55, "atoms_within_3.6_Å_of_the_guest_xyz": "O -0.83 -1.04 -1.51; O 0.10 2.00 0.29; O 1.31 -1.35 1.07; O -0.63 -0.30 2.33; O -1.97 1.23 -1.13; Si 0.98 -0.42 2.39; B 0.97 -2.52 0.40; B 0.18 -1.92 -1.93; O 0.95 -2.49 -0.97; Si -1.65 0.16 -2.31; Si -1.09 2.54 -0.72; O 1.62 1.05 2.15; Si 1.17 2.45 1.47; O -0.62 0.84 -3.35; O 1.79 1.67 -2.53"}, "hops": [{"top_eV": 0.7, "neighbours_at_the_top_Å": "O 2.07, O 2.26, O 2.39", "next_site_eV": 0.46, "neighbours_there_Å": "O 2.02, O 2.02, O 2.38", "guest_moves_Å": 2.2, "film's_largest_move_Å": 0.4}, {"top_eV": 0.61, "neighbours_at_the_top_Å": "O 1.95, O 2.00", "next_site_eV": 0.15, "neighbours_there_Å": "O 1.93, O 1.97, O 2.18", "guest_moves_Å": 3.2, "film's_largest_move_Å": 0.5, "lesser_sites_passed": 1}, {"top_eV": 0.58, "neighbours_at_the_top_Å": "O 1.90, O 2.09, O 2.25", "next_site_eV": 0.21, "neighbours_there_Å": "O 1.97, O 1.98, O 2.19, O 2.56, B 2.64", "guest_moves_Å": 2.9, "film's_largest_move_Å": 0.1}, {"top_eV": 0.73, "neighbours_at_the_top_Å": "O 2.02, O 2.03, O 2.17, O 2.43", "next_site_eV": 0.23, "neighbours_there_Å": "O 1.97, O 2.02, O 2.54, O 2.56", "guest_moves_Å": 3.4, "film's_largest_move_Å": 0.7}, {"top_eV": 0.62, "neighbours_at_the_top_Å": "O 2.03, O 2.18, O 2.51, O 2.58", "next_site_eV": 0.26, "neighbours_there_Å": "O 1.87, O 1.89, O 2.56", "guest_moves_Å": 2.2, "film's_largest_move_Å": 0.9, "lesser_sites_passed": 1}, {"top_eV": 0.62, "neighbours_at_the_top_Å": "O 2.13, O 2.17, O 2.20, O 2.29, O 2.31", "next_site_eV": 0.45, "neighbours_there_Å": "O 1.93, O 1.93, O 2.45", "guest_moves_Å": 2.5, "film's_largest_move_Å": 0.8, "lesser_sites_passed": 2}], "film's_bonds_changed_at_the_end": "none", "lasting_change_in_the_film_eV": 0.0}}}, "run_times": ["further relaxations at one charge, in r²SCAN at the searches' cutoff, in our DFT code, 2 runs (111 atoms): 104 to 109 s each on one H200.", "a stretch of the search for hops, in r²SCAN at the searches' cutoff, in our DFT code, 2 runs (111 atoms): 842 to 892 s each on one H200.", "single points in r²SCAN, with the search for lower states, in our DFT code, 6 runs (110 to 111 atoms): 149 to 490 s each on 8 vCPUs (AMD EPYC).", "single points in r²SCAN, then r²SCAN+rVV10, then PBEsol, with the search for lower states, in our DFT code, 6 runs (111 atoms): 125 to 159 s each on 8 vCPUs (AMD EPYC).", "single points in HSE06, then DD-PBE0, with the search for lower states, in our DFT code, 6 runs (111 atoms): 15 to 22 s each on one H200.", "relaxations of the film with the guest taken out, in r²SCAN at the searches' cutoff, in our DFT code, 2 runs (110 atoms): 276 to 408 s each on 4 vCPUs (AMD EPYC).", "single point with r²SCAN, then the RPA, in our DFT code, 3 runs (111 atoms): 46 to 49 s each on one H200.", "bands that could complete a lower chain, in r²SCAN at the searches' cutoff, in our DFT code (111 atoms): 26 s on one H100."]}